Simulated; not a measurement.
{"material": "amorphous Si₆₂B₂₇Ca₁₁ oxynitride with 19% N", "nominal_atomic_percent": {"B": 10.37, "Ca": 4.23, "N": 11.7, "O": 49.88, "Si": 23.82}, "how_its_cells_were_made": "The learned potential PET-MAD-S 1.6 cooled 6 melts of about 99 atoms (starting temperature 4000 to 4300 K) at 110 to 120 K/ps, with its pressure corrected to DFT's, to 45% of their starting temperature, and then to 300 K in a few ps. VASP, in r²SCAN+rVV10 without spin, then relaxed each glass's atoms and volume at 0 K. Springs kept the hot anions from pairing. So fast a quench leaves more disorder than a real glass has, and the composition may really crystallise or unmix.", "caution": "Some of these results are doubtful; see the notes after them.", "cells": 6, "density": {"method": "The volume that VASP's r²SCAN+rVV10 gave after the learned potential's quench.", "known_error": "It was 4% from the measured density (root mean square) in 45 oxide glasses and dense films.", "g_per_cm3": 2.34}, "thermal_conductivity": {"method": "Calculated by the harmonic theory of Allen and Feldman, in r²SCAN+rVV10 without spin, by our plane-wave PAW DFT code. That relaxed each cell's atoms again at its volume, to 0.003 eV/Å, and found its force constants by perturbation theory, at 500 eV and Γ. They were interpolated to 4×4×4 wavevectors, with the long-ranged forces of the Born charges. A mode's diffusivity sums its couplings to the others by the heat flux, and we gave that sum's delta function a Gaussian's standard deviation of 1.6 to 1.7 meV, which is four spacings of the lower half of the modes. The modes have Bose–Einstein statistics, and the structure is frozen at every temperature. Anharmonicity, the long free paths of sound waves, any electrons' heat and a film's interfaces are left out.", "known_error": "It usually reads low, and it failed its check on films. For about 55 bulk oxide glasses at room temperature, it gave a median 0.8 of the measured value, and 0.65 to 1.1 for eight in ten. About a quarter of those were measured as diffusivities, which we multiplied by our own heat capacities. For 19 oxide and nitride films the median was 0.8 too, but that range was 0.5 to 1.6, and it predicted the changes between one laboratory's films no better than assuming none. In–Zn and In–Ga–Zn oxides read 0.45 to 0.75, and no oxide of Hf or Zr could be checked. Other temperatures are nearly unchecked, and the cold values can be much lower still, as Si₃N₄'s was at 100 K.", "numerical_tests": "In tests on three to fourteen oxide cells each, other k-points, a higher cutoff or HSE06 moved the value at 300 K by under 2%. Twice the atoms moved Al₂O₃'s by 2%, and SiO₂'s by −1 ± 8%. VASP's force constants, with our own sum, agreed within 3% in two cells.", "at_300_k_w_per_m_k": 0.819, "its_standard_error_over_the_cells": 0.007, "by_cell_at_300_k_w_per_m_k": {"1": 0.822, "2": 0.81, "3": 0.818, "4": 0.84, "5": 0.833, "6": 0.792}, "thermal_diffusivity_at_300_k_mm2_per_s": 0.464, "by_temperature_w_per_m_k": {"100 K": 0.403, "150 K": 0.562, "200 K": 0.674, "250 K": 0.757, "300 K": 0.819, "400 K": 0.906, "500 K": 0.961, "600 K": 0.997}}, "minimum_thermal_conductivity": {"method": "Cahill and Pohl's formula, for comparison, with the speeds of sound from Voigt's averages of VASP's r²SCAN+rVV10 elastic constants. For those a learned potential proposed how the ions follow a strain.", "known_error": "For about 75 oxides and nitrides, the value at 300 K was a median 1.0 times the measured one, and 0.7 to 1.6 for eight in ten. Such cells' Young's moduli average about a fifth under the measured ones, so the speeds are probably a tenth low.", "longitudinal_and_transverse_speeds_km_per_s": [6.01, 3.44], "at_300_k_w_per_m_k": 1.1, "at_high_temperature_w_per_m_k": 1.3}, "thermodynamics": {"method": "Our harmonic sums over the same r²SCAN+rVV10 modes of our DFT code, at constant volume.", "known_error": "They weren't checked against measurements. They leave out anharmonicity, expansion, the glass transition and the configurational entropy.", "heat_capacity_j_per_g_k": {"100 K": 0.267, "150 K": 0.419, "200 K": 0.55, "250 K": 0.661, "300 K": 0.755, "400 K": 0.901, "500 K": 1.0, "600 K": 1.07}, "vibrational_entropy_at_300_k_j_per_k_and_mole_of_atoms": 13.6, "zero_point_energy_mev_per_atom": 109.0}, "vibrations": {"method": "Our sums over the same harmonic r²SCAN+rVV10 modes and Allen–Feldman diffusivities of our DFT code, with the cells pooled. A participation ratio is 1 where all atoms share a mode's energy equally.", "known_error": "They weren't checked against measurements. In four cells of various glasses, VASP's wavenumbers agreed within about 5 cm⁻¹ (root mean square). So small a cell describes the lowest band poorly, and overstates a localised mode's participation ratio.", "columns": ["per cent of the modes", "their mean diffusivity in mm²/s", "per cent of the conductivity at 300 K", "their mean participation ratio at Γ", "per cent of the infrared intensity at Γ, by the Born charges of every cell"], "by_wavenumber_per_cm": {"0 to 200": [17.4, 0.721, 45.1, 0.37, 1.1], "200 to 400": [23.1, 0.476, 34.6, 0.43, 4.8], "400 to 600": [17.2, 0.29, 12.3, 0.39, 9.8], "600 to 800": [12.5, 0.244, 4.8, 0.27, 7.5], "800 to 1000": [11.9, 0.144, 1.7, 0.18, 25.6], "1000 to 1200": [11.3, 0.199, 1.2, 0.15, 28.9], "1200 to 1400": [4.4, 0.139, 0.2, 0.08, 12.2], "1400 to 1600": [1.7, 0.105, 0.0, 0.04, 6.5], "1600 to 1800": [0.1, 0.057, 0.0, 0.02, 0.7], "1800 to 2000": [0.4, 0.035, 0.0, 0.02, 2.2], "2000 to 2200": [0.1, 0.08, 0.0, 0.02, 0.5]}}, "dielectric_response": {"method": "Perturbation theory in r²SCAN+rVV10 by our DFT code, on a shifted 2×2×2 mesh, with the ions' part from the harmonic modes at Γ. One soft mode can dominate that part in a cell, so these are medians over every cell.", "known_error": "These weren't themselves checked against measurements. In 356 oxide cells both constants were a median 2% above those of a method in VASP, whose static constant erred by about 25% against measured oxides. That one was 1.6 to 1.8 times too high for five of nine films with much La or Zr, and only 0.4 to 0.6 of the four highest measured constants, those of Nb₂O₅, SrTa₂O₆, LaLuO₃ and a bismuth borate.", "electronic_dielectric_constant": 2.48, "static_dielectric_constant": 5.15, "mean_born_charges_e": {"B": 2.07, "Ca": 2.34, "N": -1.96, "O": -1.69, "Si": 3.19}}, "notes_on_the_results": {"caution": ["In these cells, as last relaxed in r²SCAN+rVV10 by our DFT code, boron has only two neighbours within 2 Å at 9 of 62 sites. The learned potential's fast quench often leaves such atoms, which a real glass needn't have. In r²SCAN+rVV10, cells with them typically have a harmonic mode at 1,800 to 2,100 cm⁻¹, which cells without them lack."]}, "run_times": ["r²SCAN+rVV10 relaxation, perturbation theory with a field and Allen–Feldman sums in our DFT code, 6 runs (99 to 101 atoms): 379 to 498 s each on 16 vCPUs (AMD EPYC)."]}